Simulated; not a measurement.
{"formula": "AgAl4Se7", "space_group": "Pmn2_1", "property": "electric field gradients and quadrupole couplings", "method": {"name": "r²SCAN+rVV10", "program": "dft", "known_error": "In our tests on 74 crystals, none a known magnet or with a U, 83 quadrupole couplings lay typically 10% from the measured ones, but small ones can be far off, and in four salts with nearly degenerate d orbitals Fe's Mössbauer splittings were mostly 1.6 to 3 times too large."}, "notes": ["The gradients are for atoms at rest. Vzz is the tensor's principal value of largest size. A coupling is the size of eQVzz/h, for the isotope's tabulated quadrupole moment Q (Stone, IAEA, INDC(NDS)-0833, 2021). A site's number counts its element's sites in the structure's order.", "The gradients are those of the magnetic state, whose order, uneven filling of the orbitals or slight distortion can give a site a gradient or an asymmetry that the structure's symmetry forbids. Where it makes a site's atoms differ, the largest is given. An NQR line leaves out the hyperfine field of that order, which would split it.", "The remaining notes are on the crystal's structure and ground state.", "r²SCAN+rVV10 can choose the wrong magnetic order, or give one to a crystal that really has none."], "caution": "The crystal's structure or ground state is in some doubt; see the notes after the results.", "structure": {"cell": {"a": 14.908, "b": 6.892, "c": 6.449}, "sites": [["Ag", "2a", 0, 0.1673, 0], ["Al", "4b", 0.1274, 0.6727, 0.0737], ["Al", "4b", 0.2406, 0.8264, 0.5575], ["Se", "2a", 0, 0.8084, 0.9082], ["Se", "4b", 0.1102, 0.663, 0.4387], ["Se", "4b", 0.1414, 0.3606, 0.9141], ["Se", "4b", 0.2414, 0.1582, 0.4339]], "relaxed_in": "r²SCAN+rVV10", "starting_structure": "a calculated one from the Alexandria database"}, "values": {"sites": {"Ag": {"Vzz_1e21_V_per_m2": 13.6, "asymmetry": 0.34}, "Al1": {"Vzz_1e21_V_per_m2": 1.42, "asymmetry": 0.6, "Vzz_axis": "at 76° to its shortest bond (to Se)", "isotope": "27Al", "quadrupole_coupling_size_MHz": 5.04, "highest_NQR_line_MHz": 1.42}, "Al2": {"Vzz_1e21_V_per_m2": 1.17, "asymmetry": 0.11, "Vzz_axis": "at 78° to its shortest bond (to Se)", "isotope": "27Al", "quadrupole_coupling_size_MHz": 4.13, "highest_NQR_line_MHz": 1.24}, "Se1": {"Vzz_1e21_V_per_m2": -13.4, "asymmetry": 0.53}, "Se2": {"Vzz_1e21_V_per_m2": -14.8, "asymmetry": 0.43}, "Se3": {"Vzz_1e21_V_per_m2": -13.0, "asymmetry": 0.44}, "Se4": {"Vzz_1e21_V_per_m2": -15.7, "asymmetry": 0.26}}}, "ground_state": {"method": "r²SCAN+rVV10", "program": "dft", "energy_above_hull_meV_per_atom": 120, "magnetic_order": "ferromagnetic", "kind_of_order_is_decided_in_this_method": false}, "notes_on_the_results": {"notes": ["By Löwdin's projections, Al1's p orbital along the axis of Vzz holds 0.53 electrons, and the two across it 0.57 each on average; Al2's p orbital along the axis of Vzz holds 0.52 electrons, and the two across it 0.56 each on average. These counts move charge from anions to cations, so they compare only between sites with like neighbours, and to about 0.03 electron. In our tests an imbalance of under 0.2 electron followed the gradient poorly.", "The remaining notes are on the crystal's structure and ground state.", "The magnetic order is undecided, since the lowest states are too close to rank with confidence. DFT often gives a metal weak moments that the real one lacks, so this one's may not be real.", "In r²SCAN+rVV10, a gap as narrow as this crystal's is often half the real one, or less."]}, "run_times": {"this_property": ["r²SCAN+rVV10 single point with electric field gradients, 2 runs (24 atoms, spin-polarised): 5.0 min (144 k-points) and 5.9 min (294 k-points) on 16 vCPUs (Intel Xeon).", "r²SCAN+rVV10 single point (24 atoms, 144 k-points, spin-polarised): 6.0 min on 16 vCPUs (Intel Xeon).", "Together these used 4.5 vCPU-hours."]}}